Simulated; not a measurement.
{"formula": "Ti5MoFe4", "space_group": "P4/mmm", "property": "Mössbauer parameters", "of": {"nucleus": "57Fe"}, "method": {"name": "r²SCAN", "program": "dft", "known_error": "In our tests its isomer shifts missed 37 measured ones by 0.07 mm/s on average, and its splittings were typically a quarter off, but far more in FeSi, FeP and FeSe and where d orbitals are nearly degenerate."}, "notes": ["The parameters are for atoms at rest. Velocities are for the γ ray of 14.41 keV. The splitting has the sign of eQVzz, for the excited level's tabulated quadrupole moment Q of +160 mb (Stone, IAEA, INDC(NDS)-0833, 2021). A site's number counts its element's sites in the structure's order.", "The isomer shift is against α-iron, at room temperature, from the density at the nucleus by a straight line that is fitted to the measured shifts of 37 sites.", "The remaining notes are on the crystal's structure and ground state.", "r²SCAN puts the magnetic metals Cr, Fe and Co too low in energy beside many of their compounds, so one that has been made can seem unstable, most of all where that element is among its competing phases."], "values": {"sites": {"Fe1": {"isomer_shift_mm_per_s": -0.26, "quadrupole_splitting_mm_per_s": -0.17, "Vzz_1e21_V_per_m2": -1.01, "asymmetry": 0, "Vzz_axis": "along c"}, "Fe2": {"isomer_shift_mm_per_s": -0.25, "quadrupole_splitting_mm_per_s": -0.23, "Vzz_1e21_V_per_m2": -1.41, "asymmetry": 0, "Vzz_axis": "along c"}}, "mean_isomer_shift_mm_per_s": -0.25}, "structure": {"cell": {"a": 2.969, "c": 15.11}, "sites": [["Ti", "1a", 0, 0, 0], ["Ti", "2g", 0, 0, 0.194], ["Ti", "2g", 0, 0, 0.3881], ["Mo", "1d", 0.5, 0.5, 0.5], ["Fe", "2h", 0.5, 0.5, 0.0965], ["Fe", "2h", 0.5, 0.5, 0.2897]], "relaxed_in": "r²SCAN", "starting_structure": "a calculated one from the Alexandria database"}, "ground_state": {"method": "r²SCAN", "program": "dft", "energy_above_hull_meV_per_atom": 45, "magnetic_order": "none"}, "notes_on_the_results": {"notes": ["By Löwdin's projections, Fe1's d orbitals hold 6.99 electrons, and dxy + dx²−y² − (dxz + dyz)/2 − dz² is −0.02, with z along the axis of Vzz; Fe2's d orbitals hold 6.99 electrons, and dxy + dx²−y² − (dxz + dyz)/2 − dz² is −0.03, with z along the axis of Vzz. These counts move charge from anions to cations, so they compare only between sites with like neighbours, and to about 0.03 electron. A positive imbalance makes Vzz more positive, but uneven p orbitals, which aren't counted, often outweigh it."]}, "run_times": {"this_property": ["r²SCAN single point with electric field gradients (10 atoms, 3,136 k-points): 28 s on 16 vCPUs (AMD EPYC).", "r²SCAN single point with electric field gradients (10 atoms, 1,350 k-points): 43 s on 4 vCPUs (AMD EPYC).", "r²SCAN single point (10 atoms, 676 k-points): 30 s on 4 vCPUs (AMD EPYC).", "Together these used 12 vCPU-minutes."]}}